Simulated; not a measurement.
{"reaction": "[In(SiMe3)3]2 → 2 In(SiMe3)3", "what": "Splitting the dimer of tris(trimethylsilyl)indium, in the gas", "ligands": {"SiMe3": "trimethylsilyl"}, "about": "Each species is calculated as one uncharged molecule in vacuum, in its lowest form found, whatever its form in a real solid, liquid or vapour. Molecules are chosen to fill series, and some have never been made.", "series": ["Splitting the dimer of M(SiMe3)3, in the gas", "Splitting the dimer of InZ3, in the gas"], "method": {"program": "The DFT code, in Gaussian basis sets, with all electrons and scalar relativity (X2C).", "structures": "Shapes, conformers and spins were searched with the learned potential OrbMol-v2. The lowest few of each spin were then relaxed in PBE0-D3(BJ), which also gave the harmonic vibrations. That used x2c-TZVPPall on C and H, and the energies' basis on other atoms.", "energies": "Single points on those structures, each with a search for lower electronic states, in x2c-TZVPPall (quadruple zeta from K on) with added diffuse functions, and with no counterpoise correction. Open shells are unrestricted, and so is a singlet where that lowers it. Each species has the spin that is lowest in ωB97M-V, which is the main method. ωB97M(2) is a double hybrid.", "thermal_terms": "An ideal gas at 1 bar, of rigid rotors with PBE0-D3(BJ)'s unscaled harmonic vibrations. The entropy of modes under about 100 cm⁻¹ is damped by Grimme's formula. Only one conformer counts, so entropies and free energies of floppy molecules are rough. All the methods share these terms, and the spin–orbit shift.", "charges_and_bond_orders": "Intrinsic charges and spin populations come from the DFT code's own form of intrinsic atomic orbitals, and bond orders are Wiberg–Mayer indices in similar orbitals.", "spin_orbit_coupling": "Its shift is that of self-consistent two-component PBE0, in a triple-zeta basis with spin–orbit core potentials on heavy atoms. A light degenerate radical has its first-order lowering instead, and a free F, Cl or Br atom has its hydride's shift plus that lowering (an atom's from the DFT code's built-in PBE atom)."}, "check_against_measurements": "This reaction counts as unchecked, as the check had too few cases like it. On 20 measured enthalpies of splitting dimers (halides of Li, Na, K, Al, Ga, In, Sn and Fe, and Al2Me6), ωB97M-V is off by a mean of 5 kJ/mol (3.1%), and passes the marks that were set beforehand.", "check_of_the_search": "Of 139 random reactions that were searched again, with 2.5 times the effort and other random starts, 0 of 263 species and 2 of 32 saddles came out over 4 kJ/mol lower. The largest fall in a barrier was 41 kJ/mol (13%). The reaction enthalpies moved by a mean of 0.1 kJ/mol (0.04%). That leaves out 1 whose repeat hadn't ended.", "products_less_reactants": {"enthalpy_at_298_K_kJ_per_mol": {"ωB97M-V": 101.1, "PBE0-D3(BJ)": 110.5, "r²SCAN-D4": 102.3, "ωB97M(2)": 98.2}, "agreement": "The 4 values agree on its sign. They span 12 kJ/mol, or 12% of ωB97M-V's.", "its_parts_kJ_per_mol": {"ωB97M-V electronic energy": 110.5, "spin–orbit shift": -0.6, "PBE0-D3(BJ) zero-point energy": -10.9, "heating to 298 K": 2.2}, "PBE0-D3(BJ)_entropy_at_298_K_J_per_mol_K": 307, "ωB97M-V_Gibbs_energy_at_1_bar_kJ_per_mol": {"298 K": 9, "500 K": -53, "700 K": -114}, "D3(BJ)_dispersion's_part_of_PBE0's_value_kJ_per_mol": 96.3}, "ceilings_on_the_rate": {"method": "A rough ceiling, as no path was searched: the equilibrium constant, times the rate at which the two products would rejoin if every collision of hard spheres 5 Å across did so, and at most kT/h. A barrier to rejoining, a change of spin or the need to line up makes the real rate lower, perhaps by powers of ten. It's the forward rate alone, in the high-pressure limit, so a small molecule at a reactor's pressure can be far slower, and a surface far faster. The rates aren't checked against measurements, and an error of 10 kJ/mol changes one 8-fold at 300 °C. The methods share their entropies, whose error can be tenfold too, and isn't in the spread.", "200 °C": "In every method it's at the cap that kT/h sets, 10^13.0 per s, so the energies don't limit it.", "300 °C": "In every method it's at the cap that kT/h sets, 10^13.1 per s, so the energies don't limit it.", "400 °C": "In every method it's at the cap that kT/h sets, 10^13.1 per s, so the energies don't limit it."}, "species": [{"species": "[In(SiMe3)3]2", "name": "tris(trimethylsilyl)indium dimer", "formula": "C18H54In2Si6", "spin": "singlet", "starts_relaxed": {"by the learned potential": 72, "by DFT, until clearly higher": 1}, "in_PBE0-D3(BJ)": {"bonds_to_the_centre": [{"ligand": "SiMe3", "count": 2, "binds": "bridging", "distances_Å": {"In–Si": [2.848, 2.848]}, "sum_of_those_bonds'_orders": 0.9, "ligand's_intrinsic_charge_e": 0.06}, {"ligand": "SiMe3", "count": 4, "distances_Å": {"In–Si": 2.598}, "bond_order": 0.89, "relaxed_force_constant_N_per_m": 112, "ligand's_intrinsic_charge_e": -0.01}], "angles_degrees": {"Si–In–Si": [100, 112, 113, 120]}, "distance_between_the_centres_Å": 2.837, "bond_order_between_the_centres": 0.56, "centre's_charge_e": {"intrinsic": -0.05, "Bader": 0.33}, "dipole_moment_D": 0.01, "highest_filled_level_eV": -5.59, "orbital_gap_eV": 4.27, "zero_point_energy_kJ_per_mol": 1759.4, "entropy_at_298_K_J_per_mol_K": 1186, "strongest_harmonic_infrared_bands_[cm⁻¹,km/mol]": [[837, 169], [848, 674], [858, 919], [3037, 265], [3117, 210]], "atoms_Å": "In 0.000 0.000 0.000; C 1.933 1.093 2.483; Si 1.604 2.151 0.954; C 0.437 3.537 1.455; C 3.278 2.923 0.541; H 2.645 0.294 2.268; H 2.369 1.737 3.254; H 1.029 0.644 2.894; H -0.520 3.148 1.801; H 0.237 4.214 0.625; H 0.882 4.118 2.268; H 3.229 3.633 -0.285; H 4.016 2.159 0.293; H 3.630 3.461 1.427; C 0.811 -2.465 2.583; Si 0.956 -2.310 0.707; C 2.748 -2.636 0.233; C -0.119 -3.695 0.005; H -0.217 -2.296 2.913; H 1.099 -3.474 2.894; H 1.452 -1.755 3.107; H 3.410 -1.869 0.640; H 2.883 -2.645 -0.849; H 3.074 -3.604 0.623; H 0.237 -4.661 0.377; H -1.157 -3.579 0.325; H -0.111 -3.735 -1.085; C -3.373 -0.958 1.060; Si -2.253 0.557 1.169; C -3.199 2.031 0.481; C -1.961 0.834 3.014; H -4.277 -0.793 1.654; H -3.679 -1.173 0.035; H -2.873 -1.846 1.454; H -4.156 2.142 0.998; H -3.403 1.909 -0.585; H -2.640 2.959 0.604; H -1.478 -0.035 3.465; H -1.340 1.705 3.224; H -2.921 0.979 3.520; In 1.288 1.728 -1.845; C -0.638 0.631 -4.327; Si -0.312 -0.426 -2.797; C 0.853 -1.815 -3.296; C -1.987 -1.195 -2.386; H -1.349 1.431 -4.114; H -1.073 -0.013 -5.099; H 0.268 1.079 -4.738; H 1.815 -1.428 -3.632; H 1.042 -2.498 -2.468; H 0.413 -2.390 -4.117; H -1.942 -1.904 -1.559; H -2.725 -0.429 -2.141; H -2.339 -1.734 -3.272; C 1.402 5.422 -1.845; Si 0.331 4.036 -2.552; C 0.483 4.191 -4.427; C -1.463 4.358 -2.085; H 1.389 5.460 -0.756; H 1.046 6.387 -2.218; H 2.441 5.308 -2.162; H 1.512 4.024 -4.754; H -0.155 3.481 -4.954; H 0.194 5.199 -4.740; H -1.789 5.327 -2.474; H -1.602 4.365 -1.003; H -2.122 3.591 -2.495; C 4.493 -0.294 -2.315; Si 3.541 1.172 -3.013; C 3.252 0.884 -4.857; C 4.654 2.693 -2.911; H 5.451 -0.405 -2.831; H 3.937 -1.225 -2.431; H 4.696 -0.164 -1.250; H 4.213 0.740 -5.362; H 2.634 0.009 -5.063; H 2.765 1.749 -5.313; H 4.958 2.915 -1.888; H 4.151 3.577 -3.310; H 5.559 2.530 -3.504"}}, {"species": "In(SiMe3)3", "name": "tris(trimethylsilyl)indium", "formula": "C9H27InSi3", "spin": "singlet", "starts_relaxed": {"by the learned potential": 32, "by DFT, until clearly higher": 2}, "in_PBE0-D3(BJ)": {"bonds_to_the_centre": [{"ligand": "SiMe3", "count": 3, "distances_Å": {"In–Si": 2.6}, "bond_order": 0.91, "relaxed_force_constant_N_per_m": 109, "ligand's_intrinsic_charge_e": -0.03}], "angles_degrees": {"Si–In–Si": [118, 120, 122]}, "centre's_charge_e": {"intrinsic": 0.1, "Bader": 0.34}, "dipole_moment_D": 0.06, "highest_filled_level_eV": -5.82, "orbital_gap_eV": 3.86, "zero_point_energy_kJ_per_mol": 874.3, "entropy_at_298_K_J_per_mol_K": 746, "strongest_harmonic_infrared_bands_[cm⁻¹,km/mol]": [[848, 548], [855, 422], [1264, 148], [3033, 142], [3114, 130]], "atoms_Å": "In 0.000 0.000 0.000; C 0.435 -3.005 2.111; Si 0.565 -1.129 2.272; C -0.581 -0.579 3.664; C 2.337 -0.713 2.772; H 0.699 -3.489 3.057; H 1.111 -3.382 1.341; H -0.578 -3.317 1.849; H -0.314 -1.065 4.607; H -1.621 -0.830 3.439; H -0.527 0.501 3.815; H 3.049 -1.038 2.010; H 2.472 0.361 2.918; H 2.596 -1.212 3.711; C 1.354 0.574 -3.448; Si 1.388 -0.718 -2.076; C 3.187 -1.045 -1.614; C 0.668 -2.322 -2.765; H 1.925 0.233 -4.317; H 0.330 0.773 -3.772; H 1.785 1.520 -3.114; H 3.261 -1.824 -0.852; H 3.669 -0.148 -1.219; H 3.757 -1.373 -2.489; H 1.247 -2.655 -3.632; H -0.368 -2.191 -3.087; H 0.689 -3.121 -2.021; C -1.332 3.354 0.706; Si -1.900 1.765 -0.140; C -2.370 2.183 -1.917; C -3.444 1.154 0.754; H -2.127 4.105 0.673; H -1.080 3.178 1.754; H -0.453 3.779 0.216; H -3.161 2.938 -1.944; H -1.511 2.572 -2.468; H -2.732 1.300 -2.449; H -3.838 0.243 0.298; H -3.228 0.936 1.803; H -4.232 1.912 0.722"}}], "notes_on_the_results": {"remarks": ["The dimer is bridged by 2 SiMe3."]}, "run_times": ["search over shapes, conformers and spins, with the learned potential OrbMol-v2, 2 runs (40 to 80 atoms): 157 to 2,141 s each on 4 vCPUs (AMD EPYC).", "PBE0-D3(BJ) relaxations and vibrations, in the DFT code (80 atoms): 96 s on one H200.", "single points in four functionals, with PBE0's charges and bond orders, in the DFT code (80 atoms): 57 s on one H200.", "PBE0-D3(BJ) relaxations and vibrations, in the DFT code (40 atoms): 553 s on 16 vCPUs (AMD EPYC).", "single points in four functionals, with PBE0's charges and bond orders, in the DFT code (40 atoms): 226 s on 16 vCPUs (AMD EPYC).", "PBE0 single points without and with spin–orbit coupling, in the DFT code (80 atoms): 61 s on 32 vCPUs (AMD EPYC).", "PBE0 single points without and with spin–orbit coupling, in the DFT code (40 atoms): 48 s on 16 vCPUs (AMD EPYC)."]}